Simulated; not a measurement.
{"formula": "Ba3Sr3Sb2N2", "space_group": "P6_3/mmc", "property": "doping limits", "method": {"name": "r²SCAN+rVV10 supercells of the charged native defects, at one k-point, corrected for their size, and set against HSE06's band edges", "program": "VASP 6.6.1, with our DFT code for the band edges and the permittivity, and pydefect 0.10.1 for the correction", "known_error": "Where two crystals' limits differed by 0.75 eV or more, the one with the lower value had reached the higher measured carrier density in 26 of 26 p-type pairs, mostly against three oxides, and 36 of 47 n-type ones, and in wide gaps the limits can be too hopeful by 0.7 eV or more."}, "notes": ["The limits are from vacancies of Ba, Sr, Sb and N; interstitial Ba, Sr, Sb and N; the antisites N on Ba, N on Sr, Sb on Ba, Sb on Sr, Ba on N, Ba on Sb, Sr on N and Sr on Sb. Net charges are in brackets, with any spin. With its electrons paired, each is taken at its usual charges, or, if it has none, at growing charges of both signs, up to one that is too great for it, and beyond 4 only as far as its ions' full charges lead. Unpaired electrons are tried where one of those states has a level for them. A listed state needn't be the defect's stable one anywhere in the gap, and at a high charge may include carriers that the host traps beside it. The supercell has 60 atoms, and its images lie 12.6 Å apart. There, at one mean-value k-point, away from Γ, VASP relaxed 225 defect structures with PBEsol, and then, with r²SCAN+rVV10, each defect's best at each charge that it held. A relaxation stops, often at its first step in the second functional, once it is predicted to gain under 4 meV more in the first or 8 meV in the second, and that gain is counted. One that runs out of steps may have up to 50 meV left. The size correction (after Kumagai and Oba) uses a static permittivity of 28 to 36 by axis.", "A limit is the Fermi level at which the first of these native defects costs nothing, and says nothing of whether a dopant dissolves or is shallow.", "The remaining notes are on the crystal's structure and ground state.", "Without spin–orbit coupling, a narrow gap in r²SCAN+rVV10 of a compound of Sb, Te, Hg or Tl can be too wide as well as too narrow."], "values": {"host_band_gap_eV": 1.34, "p_type_limit_above_valence_band_eV": 0.1, "n_type_limit_below_conduction_band_eV": -0.44, "growth_for_these_limits": "the best for each doping"}, "structure": {"cell": {"a": 7.428, "c": 12.553}, "sites": [["Ba", "6h", 0.8277, 0.6554, 0.25], ["Sr", "6g", 0.5, 0, 0], ["Sb", "2a", 0, 0, 0], ["Sb", "2c", "1/3", "2/3", 0.25], ["N", "4f", "1/3", "2/3", 0.6147]], "relaxed_in": "r²SCAN+rVV10", "starting_structure": "a calculated one from the Materials Project"}, "ground_state": {"method": "r²SCAN+rVV10", "program": "our DFT code", "energy_above_hull_meV_per_atom": 12, "magnetic_order": "none"}, "notes_on_the_results": {"notes": ["Aligned by the mean electrostatic potential, HSE06's valence-band top lies 0.32 eV below r²SCAN+rVV10's, and its conduction-band bottom 0.14 eV above r²SCAN+rVV10's, whose gap is 0.88 eV with the supercell's settings. These values leave out spin–orbit coupling, which narrows the ground state's gap by 0.06 eV. The chemical potentials are bounded by the crystal's competing phases, calculated in our DFT code with r²SCAN+rVV10 at 0 K, and by N₂ at 1000 K and 1 bar, with free energies from CODATA and the NIST-JANAF tables. Any lower form of its own formula is ignored. These energies put the crystal 12 meV per atom above its competing phases of other formulas, which is within the functional's error, so it is taken as level with them, which narrows the chemical potentials' range or fixes them.", "p-type limit: 0.10 eV, counted from the valence-band top into the gap. With the Fermi level there, the N vacancy (2+, spin 1/2) costs nothing. By HSE06's edges that is too near the edge to tell whether p-type doping is hindered. This is with chemical potentials, counted from the elements at 0 K, of −0.92 eV for Ba, −0.98 eV for Sr, −1.86 eV for Sb and −1.03 eV for N, in equilibrium with N₂ gas at 1000 K and 1 bar, solid Ba₃SbN from the Materials Project, solid Sr₃SbN from the Materials Project and solid Ba₃Sb₂ from our own calculations.", "In that growth, with the Fermi level at the valence-band top, the formation energies, in the order in which the donors would pin it, are −0.21 eV for the N vacancy (2+, spin 1/2), −0.25 eV for the N vacancy (3+), 0.62 eV for the Sb vacancy (2+, spin 1/2), 1.20 eV for the Sb vacancy (3+), 0.82 eV for interstitial N (2+, spin 1/2), 1.26 eV for interstitial N (3+), 1.88 eV for Ba on Sb (4+, spin 1/2), 2.54 eV for Ba on Sb (5+), 1.25 eV for interstitial Sr (2+), 2.22 eV for Sr on N (3+), 0.87 eV for the N vacancy (+), 1.76 eV for interstitial Ba (2+), 2.73 eV for Sr on Sb (3+), 0.95 eV for interstitial N (+), 2.96 eV for Ba on Sb (3+, spin 1), 2.98 eV for Sb on Sr (3+), 3.49 eV for interstitial Sb (3+), 1.25 eV for the Sb vacancy (+), 2.92 eV for Sb on Sr (2+, spin 1/2), 1.54 eV for Sb on Ba (+), 3.19 eV for interstitial Sb (2+, spin 1/2), 3.35 eV for Ba on Sb (2+, spin 1/2), 3.40 eV for Sr on Sb (2+, spin 1/2), 2.10 eV for N on Ba (+), 2.53 eV for N on Sr (+), 2.96 eV for Sb on Sr (+), 6.08 eV for Ba on N (2+, spin 1/2), 3.08 eV for interstitial Sb (+), 4.18 eV for Sr on Sb (+, spin 1), 4.19 eV for Ba on Sb (+, spin 1) and 6.98 eV for Ba on N (+). Where a defect costs more at a greater charge, by these energies it never takes that charge with the Fermi level in the gap. For Ba on N (3+), Ba on N (5+), Sr on N (+), a lower form of Sr on N (3+), Sr on N (5+) and Sr on N (4+) there is only a rough estimate from PBEsol, by which each would pin the Fermi level later. Around the N vacancy (2+, spin 1/2), its 3 nearest Sr (at first 2.58 Å away) move about 0.15 Å outwards, and its 3 nearest Ba (at first 2.68 Å away) move about 0.25 Å outwards.", "n-type limit: −0.44 eV, counted from the conduction-band bottom into the gap, and so inside the band. Only with the Fermi level there would the Ba vacancy (2−) cost nothing. This is with chemical potentials, counted from the elements at 0 K, of 0.00 eV for Ba, −0.06 eV for Sr, −3.37 eV for Sb and −2.30 eV for N, in equilibrium with elemental Ba, solid Ba₃SbN from the Materials Project, solid Sr₃SbN from the Materials Project and solid Ba₅Sb₃ from the Materials Project.", "In that growth, with the Fermi level at the conduction-band bottom, the formation energies, in the order in which the acceptors would pin it, are 0.89 eV for the Ba vacancy (2−), 1.06 eV for the Sr vacancy (2−), 3.81 eV for Ba on Sb (4−, spin 1/2), 3.40 eV for Ba on Sb (3−, spin 2), 3.55 eV for N on Ba (3−), 3.59 eV for N on Sr (3−), 4.03 eV for Sb on Sr (3−), 2.92 eV for Sr on Sb (2−, spin 3/2), 3.02 eV for Ba on Sb (2−, spin 3/2), 4.53 eV for Sr on Sb (3−), 4.60 eV for Sb on Ba (3−), 3.49 eV for N on Ba (2−, spin 1/2), 3.57 eV for N on Sr (2−, spin 1/2), 1.90 eV for interstitial N (−), 4.38 eV for Sb on Sr (2−, spin 1/2), 3.08 eV for Ba on Sb (−, spin 1), 3.62 eV for N on Ba (−, spin 1), 3.78 eV for N on Sr (−, spin 1), 3.87 eV for Sr on Sb (−), 3.93 eV for interstitial Sb (−), 4.13 eV for Sb on Ba (−), 4.91 eV for Sb on Sr (−), 5.29 eV for Sr on N (−) and 6.28 eV for Ba on N (−). Where a defect costs more at a greater charge, by these energies it never takes that charge with the Fermi level in the gap. Around the Ba vacancy (2−), its 2 nearest N (at first 2.68 Å away) move about 0.15 Å outwards.", "The Sb vacancy (4+), N on Ba (3+), N on Ba (2+), N on Sr (3+), N on Sr (2+), Sb on Ba (3+), Sb on Ba (2+), Sr on Sb (5+) and Sr on Sb (4+) are left out, since each doesn't hold that charge here, and takes electrons from the valence band or from distant atoms. The N vacancy (3−), the N vacancy (−), the N vacancy (2−), the Sb vacancy (3−), the Sb vacancy (−), the Sb vacancy (2−), interstitial N (3−), interstitial N (2−), interstitial Sb (3−), interstitial Sb (2−), N on Ba (5−), N on Ba (4−), N on Sr (5−), N on Sr (4−), Sb on Ba (5−), Sb on Ba (2−), Sb on Ba (4−), Sb on Sr (5−), Sb on Sr (4−), Ba on N (3−), Ba on N (2−), Sr on N (3−), Sr on N (2−) and Sr on Sb (4−) are left out, since each doesn't hold that charge here, and gives electrons to the conduction band or to distant atoms. Whether a defect holds a charge was tested only in PBEsol or r²SCAN, so a state that is left out might be held with the Fermi level between r²SCAN's band edge and HSE06's. Both limits lie beyond r²SCAN's own band edges, so such a state could pin the Fermi level sooner. One of the runs for interstitial Sb (−) gave no usable energy, so a cheaper form may have been missed. A hole or an electron in a wide orbital that is made of a band's own states is taken to move with that band's edge from r²SCAN to HSE06. The formation energies above include that change, which is 0.65 eV for the Sb vacancy (3+), 0.65 eV for Ba on Sb (5+), 0.28 eV for Ba on Sb (−, spin 1), 0.14 eV for Ba on Sb (3−, spin 2), 0.28 eV for Ba on Sb (4−, spin 1/2), 0.57 eV for Sr on N (−), 0.57 eV for Sr on Sb (−) and 0.85 eV for Sr on Sb (3−)."]}, "run_times": {"this_property": ["Our DFT code, r²SCAN single point, 2 runs (20 atoms): 14 s (18 k-points) and 14 s (75 k-points) on 4 vCPUs (Intel Xeon 6975P-C).", "Our DFT code, r²SCAN single point with band energies, 2 runs (20 atoms, 75 k-points): 14 s (bands at 3 k-points) and 87 s (bands at 48 k-points) on 4 vCPUs (Intel Xeon).", "Our DFT code, HSE06 single point with band energies (20 atoms, 48 k-points, bands at 2 k-points): 4.2 min on 32 vCPUs (Intel Xeon).", "Our DFT code, r²SCAN single point with band energies (20 atoms, 48 k-points, bands at 4 k-points): 29 s on 4 vCPUs (Intel Xeon).", "Our DFT code, r²SCAN DFPT Γ-point phonons, permittivity and Born charges with their ground state (20 atoms, 75 k-points, further k-points of its own for the field's response): 6.2 min on 16 vCPUs (Intel Xeon).", "pydefect, finite-size charge corrections, 297 runs: 2 to 4 s each on 4 vCPUs, summing to 13 min.", "Its runs, timed or not, include those on the perfect crystal, and any on an element, but not those behind its hull of competing phases."]}}